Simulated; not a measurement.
{"formula": "ThRu2Si2", "space_group": "I4/mmm", "property": "dilute substitutional solute", "of": {"solute": "P"}, "method": {"name": "r²SCAN supercell, relaxed in a fixed cell and corrected for its strain", "program": "dft", "known_error": "In pure non-magnetic metals, plain r²SCAN missed 22 measured heats of solution by 0.13 eV on average and up to 0.5, 32 changes of volume by 0.6 Å³ and up to 3.8, with transition metals' the worst, and 18 bindings with a vacancy by 0.07 eV and up to 0.2, and all three heats at saturation were 0.3 to 0.7 eV too high; no compound was checked."}, "notes": ["One atom of P took the place of one of Si or Ru or Th in a supercell of 50 atoms that repeats every 9.4 Å, and the atoms were relaxed in the fixed cell. Each of three unlike sites was calculated.", "The values leave out spin–orbit coupling."], "caution": "Some of these results are doubtful; see the notes after them.", "structure": {"cell": {"a": 4.209, "c": 9.744}, "sites": [["Th", "2a", 0, 0, 0], ["Ru", "4d", 0, 0.5, 0.25], ["Si", "4e", 0, 0, 0.3664]], "relaxed_in": "r²SCAN", "starting_structure": "a calculated one from the Materials Project"}, "values": {"replaces": "Si", "heat_of_solution_from_its_element_eV": -2.52, "chemical_potential_of_the_replaced_atom_for_that_heat_from_its_element_eV": -1.94, "heat_of_solution_at_saturation_eV": -0.13, "change_of_volume_Å3_per_solute_atom": -2.3}, "ground_state": {"method": "r²SCAN", "program": "dft", "energy_above_hull_meV_per_atom": 0, "magnetic_order": "none"}, "notes_on_the_results": {"notes": ["Its heat of solution on Si is −2.52 eV, counted from black P (space group Cmce; measured enthalpies usually start from red P or else from white P, which lies higher), so dissolving it gives off heat. That is for the growth of the host that favours the solute most, with a chemical potential, counted from the element at 0 K, of −1.94 eV for Si, in equilibrium with elemental Ru and solid ThRu from the Materials Project. The heat would be 0.94 eV on Ru and 1.57 eV on Th, in the growth that favours each. So those differences needn't be site preferences. The P prefers the site of Si to that of Ru by 4.81 eV where the host is grown poorest in Si, the site of Si to that of Ru by 1.87 eV where it is poorest in Ru, and the site of Si to that of Th by 3.47 eV where it is poorest in Th. At saturation the heat on Si is −0.13 eV, with chemical potentials, counted from the elements at 0 K, of −1.16 eV for P and −0.72 eV for Si, in equilibrium with solid ThRu₂SiP (structure by analogy). That heat depends on how stable solid ThRu₂SiP really is, for which only a predicted structure was used. With little or no cost even then, it may dissolve far beyond the dilute limit, or form a compound that isn't listed.", "With the P on Si, relaxing moves the nearest atoms: 4 Ru by 0.04 Å inwards; 1 Si by 0.02 Å outwards. The P stays on the site, and as nearest neighbours has 4 Ru at 2.35 Å and 1 Si at 2.62 Å. By the cell's stress and the host's bulk modulus, each atom of P would shrink the crystal by 2.3 Å³, or 13% of a mean atom's volume. This state has no moments, and no run started with one on the solute.", "On Ru the P would change the volume by +1.5 Å³, ends 0.52 Å off the site, and has 3 Si at 2.29 to 2.53 Å and 2 Ru at 2.55 Å. On Th it would change the volume by −4.3 Å³, ends 0.99 Å off the site, and has 4 Ru at 2.48 Å and 1 Si at 2.68 Å.", "No site between the atoms was calculated. Each cell was relaxed again after the P had been pushed 0.3 Å off its place, so that no symmetry could hold it. That lowered the cell's energy by 1.33 eV for the lone P on Th, and the results above are for that form. A lower form may still have been missed. Zero-point motion and the entropy of vibrations are left out."]}, "run_times": {"this_property": ["Choice of a supercell: 2 s on 16 vCPUs (Intel Xeon).", "r²SCAN single point, 3 runs (5 atoms, 1,800 k-points): 80 to 92 s each on 4 vCPUs (Intel Xeon), summing to 4.3 min.", "r²SCAN single point, 8 runs (50 atoms): from 29 s (18 k-points, spin-polarised) to 6.7 min (180 k-points) on 16 vCPUs, summing to 17 min.", "r²SCAN relaxation in a fixed cell, 10 runs (50 atoms, 18 k-points): from 16 s (4 steps) to 48 s (9 steps) on 16 vCPUs (AMD EPYC), summing to 5.7 min.", "Together these used 6.3 vCPU-hours.", "Its runs, timed or not, include those on the perfect crystal, but not any shared ones behind its elements' energies and its competing phases."]}}